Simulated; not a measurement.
{"formula": "Sr3InAlSi2", "space_group": "Imm2", "property": "electric field gradients and quadrupole couplings", "method": {"name": "r²SCAN", "program": "dft", "known_error": "In our tests on 74 crystals, 83 quadrupole couplings of various elements lay typically 10% from the measured ones, and within 25% four times in five, though small ones can be far off."}, "notes": ["The gradients are for atoms at rest. Vzz is the tensor's principal value of largest size. A coupling is the size of eQVzz/h, for the isotope's tabulated quadrupole moment Q (Stone, IAEA, INDC(NDS)-0833, 2021). A site's number counts its element's sites in the structure's order.", "Spin–orbit coupling is left out, which can move the gradients at and beside In. In our tests it moved some heavy elements' by next to nothing, and Bi's in Bi₂Se₃ by over half."], "caution": "Some of these results are doubtful; see the notes after them.", "structure": {"cell": {"a": 4.27, "b": 4.867, "c": 19.546}, "sites": [["Sr", "2a", 0, 0, 0], ["Sr", "2a", 0, 0, 0.3715], ["Sr", "2b", 0, 0.5, 0.6829], ["In", "2b", 0, 0.5, 0.2511], ["Al", "2b", 0, 0.5, 0.1149], ["Si", "2a", 0, 0, 0.546], ["Si", "2a", 0, 0, 0.8311]], "relaxed_in": "r²SCAN", "starting_structure": "a calculated one from the Open Quantum Materials Database"}, "values": {"sites": {"Sr1": {"Vzz_1e21_V_per_m2": -1.2, "asymmetry": 0.37, "isotope": "87Sr", "quadrupole_coupling_size_MHz": 8.84, "highest_NQR_line_MHz": 1.46}, "Sr2": {"Vzz_1e21_V_per_m2": -0.8, "asymmetry": 0.55, "isotope": "87Sr", "quadrupole_coupling_size_MHz": 5.92, "highest_NQR_line_MHz": 0.962}, "Sr3": {"Vzz_1e21_V_per_m2": -4.0, "asymmetry": 0.4, "isotope": "87Sr", "quadrupole_coupling_size_MHz": 29.5, "highest_NQR_line_MHz": 4.85}, "In": {"Vzz_1e21_V_per_m2": -6.14, "asymmetry": 0.76, "isotope": "115In", "quadrupole_coupling_size_MHz": 115, "highest_NQR_line_MHz": 18.2}, "Al": {"Vzz_1e21_V_per_m2": 0.76, "asymmetry": 0.03, "Vzz_axis": "along b", "isotope": "27Al", "quadrupole_coupling_size_MHz": 2.7, "highest_NQR_line_MHz": 0.811}, "Si1": {"Vzz_1e21_V_per_m2": 0.56, "asymmetry": 0.81}, "Si2": {"Vzz_1e21_V_per_m2": -1.39, "asymmetry": 0.15}}}, "ground_state": {"method": "r²SCAN", "program": "dft", "energy_above_hull_meV_per_atom": 34, "magnetic_order": "none"}, "notes_on_the_results": {"notes": ["By Löwdin's projections, Al's p orbital along the axis of Vzz holds 0.83 electrons, and the two across it 0.71 each on average. These counts move charge from anions to cations, so they compare only between sites with like neighbours, and to about 0.03 electron. In our tests an imbalance of under 0.2 electron followed the gradient poorly.", "At Sr1, Sr2, Sr3, In, Si1 and Si2, a coarser mesh of k-points may change the gradient by up to a quarter, or by 0.04 × 10²¹ V/m² where it is small.", "Where the asymmetry is near 1, Vzz's sign and axis say little."]}, "run_times": {"this_property": ["r²SCAN single point with electric field gradients, 2 runs (7 atoms): 12 s (1,125 k-points) and 21 s (2,160 k-points) on 16 vCPUs (AMD EPYC).", "r²SCAN single point (7 atoms, 480 k-points): 21 s on 4 vCPUs (AMD EPYC).", "Together these used 10 vCPU-minutes."]}}